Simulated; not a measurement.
{"formula": "CaAu6Zn2", "space_group": "P6/mmm", "property": "plasma frequency and Fermi velocity", "method": {"name": "r²SCAN", "program": "The DFT code and BoltzTraP2 26.3.1", "known_error": "In our tests on 28 metals, its plasma frequencies missed the measured ones by 13% in the median and were mostly too high, most of all in the magnets Fe and FeSn, at 1.7 and 2.6 times the measured."}, "notes": ["BoltzTraP2 interpolated the bands from 1512 irreducible k-points. The sums over the Fermi surface are at 300 K, without spin–orbit coupling. The plasma frequency is Drude's, unscreened. All electrons are taken to have one mean free path λ, which isn't calculated. Correlations that make electrons heavier are left out."], "structure": {"cell": {"a": 5.568, "c": 7.07}, "sites": [["Ca", "1a", 0, 0, 0], ["Au", "6i", 0.5, 0, 0.2063], ["Zn", "2d", "1/3", "2/3", 0.5]], "relaxed_in": "r²SCAN", "starting_structure": "a calculated one from the Alexandria database"}, "values": {"plasma_frequency_eV": 6.25, "rms_fermi_velocity_1e5_m_per_s": 9.49, "resistivity_times_mean_free_path_1e-16_ohm_m2": 12.8, "lowest_plasma_frequency_eV": 5.79, "highest_plasma_frequency_eV": 7.08, "resistivity_times_mean_free_path_along_best_axis_1e-16_ohm_m2": 11.4, "resistivity_times_mean_free_path_along_worst_axis_1e-16_ohm_m2": 13.7}, "ground_state": {"method": "r²SCAN", "program": "dft", "energy_above_hull_meV_per_atom": 100, "magnetic_order": "none"}, "notes_on_the_results": {"notes": ["The plasma frequency is 5.79 eV in the ab plane and 7.08 along c, with a root mean square of 6.25. On their own k-mesh, these sums have 0.35 states per eV and atom at the Fermi level.", "The resistivity times λ is 13.7 × 10⁻¹⁶ Ω m² in the ab plane and 11.4 along c, with a harmonic mean of 12.8."]}, "run_times": {"this_property": ["r²SCAN single point with band energies (9 atoms, 294 k-points, bands at 48 k-points): 39 s on 4 vCPUs (Intel Xeon).", "r²SCAN single point with band energies, 9 runs (9 atoms, 294 k-points): from 10 s (bands at 114 k-points) to 30 s (bands at 320 k-points) on 16 vCPUs, summing to 2.8 min.", "BoltzTraP2, band interpolation and Boltzmann transport, 5 runs (9 atoms, 4 bands): from 11 s (231 irreducible k-points) to 28 s (1,512 irreducible k-points) on 4 vCPUs (AMD EPYC), summing to 75 s.", "Together these used 52 vCPU-minutes."]}}